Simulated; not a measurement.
{"material": "amorphous Si₀.₇Ta₀.₃O₁.₈₄N₀.₂ on 4H-SiC", "family": "amorphous insulators on GaN and silicon carbide", "design": {"channel": "4H-SiC", "host": "Si", "guest": "Ta", "share": 0.3, "nitrogen": 0.1}, "what": "one periodic stack of amorphous Si₀.₇Ta₀.₃O₁.₈₄N₀.₂ and 4H-SiC(0001), with two interfaces", "formula": "Ta10C120H24N8O73Si144", "method": "Quenched from the melt with the learned potential PET-MAD, and partly relaxed in r²SCAN with the channel's inner planes held. The barriers use this stack's line-up, HSE06 edges for the channel, and dielectric-dependent PBE0 edges for the vibrating glass. The channel is two mirrored halves, whose backs are capped with hydrogen and face each other across a gap.", "check_against_measurements": {"summary": "Barriers for holes were compared with 18 photoemission values from three groups, mostly of simple oxides on GaN. A change of insulator within one group's values was 0.63 eV off, against 1.03 eV for predicting no change, but among the metal oxides alone it was hardly better than predicting no change. Barriers for electrons failed the same check (1.6 eV off, no better than no change), and oxynitrides, the interface's own dipole and the other properties are unchecked.", "properties": {"barrier for holes": {"bar": "missed, with an error in a change of 0.63 eV, where 0.5 was allowed and predicting no change gives 1.03", "least_change_taken_as_resolved": "0.65 eV"}}, "failed": {"barrier for electrons": "an error in a change of 1.63 eV, against a bar of 0.50 and 1.60 for predicting no change"}}, "known_limit": "Against 12 measured cases on GaN and SiC, ten of this method's conduction edges were within about 0.8 eV, as often high as low. MgO's was about 3 eV too low, and that of an oxide of Al and Ti 1.5 eV too high. So a change in the barrier for electrons between insulators was no better than predicting none.", "caveats": ["By our own rule, a cell is partly crystallised if its cations' strongest Bragg peak is over half a perfect crystal's. Glassy ones have 0.15 to 0.4 of it, and some lie between.", "The hybrid's gaps of these glasses can miss those of real films by about 2 eV either way. Silica's is 9.9 eV against a measured 8.9 (Afanas'ev and Stesmans, 2000), and MgO's barriers on GaN are 2.3 eV for holes and 0.1 for electrons, against a measured 1.2 and 2.8 (Supardan and colleagues, 2019)."], "against_photoemission": "This very pair wasn't compared. In the check's SiO₂ on 4H-SiC, the insulator's conduction edge over the channel's valence edge is 0.13 eV above one group's measured value, and the barrier for holes is 0.88 eV above one group's measured value. Nitrogen moves the valence edge, and this design may miss by another amount.", "quench_ps": 13.8, "partly_crystallised": false, "strongest_bragg_peak_of_the_cations": 0.24, "barriers_ev": {"electrons": 1.251, "holes": 2.184}, "r2scan_gap_at_one_k_point_ev": 2.845, "largest_force_left_ev_angstrom": 0.126, "structure_from_learned_potential": {"lattice_angstrom": [[9.228, 5.328, 0.0], [-9.228, 5.328, 0.0], [0.0, 0.0, 45.078]], "sites_fractional": [["Si", 0.0012, 0.5054, 0.6054], ["Si", 0.1658, 0.836, 0.6059], ["Si", 0.9993, 0.0027, 0.6083], ["Si", 0.1628, 0.328, 0.6099], ["Si", 0.328, 0.6677, 0.609], ["Si", 0.3345, 0.1682, 0.6071], ["Si", 0.501, 0.5034, 0.6078], ["Si", 0.663, 0.8266, 0.611], ["Si", 0.5014, 0.0012, 0.6086], ["Si", 0.667, 0.338, 0.6069], ["Si", 0.8346, 0.6695, 0.6056], ["Si", 0.8323, 0.1754, 0.6082], ["C", 0.1673, 0.6701, 0.5926], ["C", 0.3349, 0.0012, 0.5941], ["C", 0.1663, 0.1669, 0.5939], ["C", 0.3296, 0.4991, 0.5959], ["C", 0.4995, 0.832, 0.5956], ["C", 0.5001, 0.3364, 0.594], ["C", 0.667, 0.6682, 0.5935], ["C", 0.8287, 0.0013, 0.5967], ["C", 0.6647, 0.169, 0.5937], ["C", 0.8324, 0.5019, 0.5919], ["C", 0.9999, 0.8383, 0.5928], ["C", 0.0019, 0.3359, 0.594], ["Si", 0.1671, 0.6671, 0.5514], ["Si", 0.3338, 0.0001, 0.552], ["Si", 0.1664, 0.1668, 0.5521], ["Si", 0.332, 0.4995, 0.5529], ["Si", 0.5002, 0.8329, 0.5529], ["Si", 0.5003, 0.3341, 0.552], ["Si", 0.6666, 0.6672, 0.5519], ["Si", 0.8317, 0.9998, 0.5531], ["Si", 0.6663, 0.1669, 0.552], ["Si", 0.8328, 0.5, 0.5511], ["Si", 0.0, 0.8346, 0.5515], ["Si", 0.0007, 0.3335, 0.5521], ["C", 0.1667, 0.5, 0.5382], ["C", 0.3333, 0.8333, 0.5382], ["C", 0.1667, 1.0, 0.5382], ["C", 0.3333, 0.3333, 0.5382], ["C", 0.5, 0.6667, 0.5382], ["C", 0.5, 0.1667, 0.5382], ["C", 0.6667, 0.5, 0.5382], ["C", 0.8333, 0.8333, 0.5382], ["C", 0.6667, 1.0, 0.5382], ["C", 0.8333, 0.3333, 0.5382], ["C", 0.0, 0.6667, 0.5382], ["C", 0.0, 0.1667, 0.5382], ["Si", 0.1667, 0.5, 0.4962], ["Si", 0.3333, 0.8333, 0.4962], ["Si", 0.1667, 1.0, 0.4962], ["Si", 0.3333, 0.3333, 0.4962], ["Si", 0.5, 0.6667, 0.4962], ["Si", 0.5, 0.1667, 0.4962], ["Si", 0.6667, 0.5, 0.4962], ["Si", 0.8333, 0.8333, 0.4962], ["Si", 0.6667, 1.0, 0.4962], ["Si", 0.8333, 0.3333, 0.4962], ["Si", 0.0, 0.6667, 0.4962], ["Si", 0.0, 0.1667, 0.4962], ["C", 0.1667, 0.6667, 0.4822], ["C", 0.3333, 0.0, 0.4822], ["C", 0.1667, 0.1667, 0.4822], ["C", 0.3333, 0.5, 0.4822], ["C", 0.5, 0.8333, 0.4822], ["C", 0.5, 0.3333, 0.4822], ["C", 0.6667, 0.6667, 0.4822], ["C", 0.8333, 0.0, 0.4822], ["C", 0.6667, 0.1667, 0.4822], ["C", 0.8333, 0.5, 0.4822], ["C", 0.0, 0.8333, 0.4822], ["C", 0.0, 0.3333, 0.4822], ["Si", 0.1667, 0.6667, 0.4403], ["Si", 0.3333, 0.0, 0.4403], ["Si", 0.1667, 0.1667, 0.4403], ["Si", 0.3333, 0.5, 0.4403], ["Si", 0.5, 0.8333, 0.4403], ["Si", 0.5, 0.3333, 0.4403], ["Si", 0.6667, 0.6667, 0.4403], ["Si", 0.8333, 0.0, 0.4403], ["Si", 0.6667, 0.1667, 0.4403], ["Si", 0.8333, 0.5, 0.4403], ["Si", 0.0, 0.8333, 0.4403], ["Si", 0.0, 0.3333, 0.4403], ["C", 1.0, 0.5, 0.4265], ["C", 0.1667, 0.8333, 0.4265], ["C", 0.0, 0.0, 0.4265], ["C", 0.1667, 0.3333, 0.4265], ["C", 0.3333, 0.6667, 0.4265], ["C", 0.3333, 0.1667, 0.4265], ["C", 0.5, 0.5, 0.4265], ["C", 0.6667, 0.8333, 0.4265], ["C", 0.5, 1.0, 0.4265], ["C", 0.6667, 0.3333, 0.4265], ["C", 0.8333, 0.6667, 0.4265], ["C", 0.8333, 0.1667, 0.4265], ["Si", 1.0, 0.5, 0.3845], ["Si", 0.1667, 0.8333, 0.3845], ["Si", 0.0, 0.0, 0.3845], ["Si", 0.1667, 0.3333, 0.3845], ["Si", 0.3333, 0.6667, 0.3845], ["Si", 0.3333, 0.1667, 0.3845], ["Si", 0.5, 0.5, 0.3845], ["Si", 0.6667, 0.8333, 0.3845], ["Si", 0.5, 1.0, 0.3845], ["Si", 0.6667, 0.3333, 0.3845], ["Si", 0.8333, 0.6667, 0.3845], ["Si", 0.8333, 0.1667, 0.3845], ["C", 0.1667, 0.6667, 0.3705], ["C", 0.3333, 0.0, 0.3705], ["C", 0.1667, 0.1667, 0.3705], ["C", 0.3333, 0.5, 0.3705], ["C", 0.5, 0.8333, 0.3705], ["C", 0.5, 0.3333, 0.3705], ["C", 0.6667, 0.6667, 0.3705], ["C", 0.8333, 0.0, 0.3705], ["C", 0.6667, 0.1667, 0.3705], ["C", 0.8333, 0.5, 0.3705], ["C", 0.0, 0.8333, 0.3705], ["C", 0.0, 0.3333, 0.3705], ["H", 0.1667, 0.6667, 0.3468], ["H", 0.3333, 0.0, 0.3468], ["H", 0.1667, 0.1667, 0.3468], ["H", 0.3333, 0.5, 0.3468], ["H", 0.5, 0.8333, 0.3468], ["H", 0.5, 0.3333, 0.3468], ["H", 0.6667, 0.6667, 0.3468], ["H", 0.8333, 0.0, 0.3468], ["H", 0.6667, 0.1667, 0.3468], ["H", 0.8333, 0.5, 0.3468], ["H", 0.0, 0.8333, 0.3468], ["H", 0.0, 0.3333, 0.3468], ["Si", 0.9952, 0.4921, 0.9989], ["Si", 0.1656, 0.8333, 0.9989], ["Si", 0.9968, 0.0044, 0.9993], ["Si", 0.1664, 0.3364, 0.0012], ["Si", 0.3339, 0.6748, 0.9994], ["Si", 0.3364, 0.1756, 0.9984], ["Si", 0.5005, 0.5061, 0.0018], ["Si", 0.6692, 0.8397, 0.0013], ["Si", 0.5054, 0.0074, 0.9992], ["Si", 0.6627, 0.3407, 0.9992], ["Si", 0.8369, 0.671, 0.9964], ["Si", 0.8308, 0.1667, 0.005], ["C", 0.1623, 0.6647, 0.013], ["C", 0.334, 0.0039, 0.0117], ["C", 0.1679, 0.1691, 0.0131], ["C", 0.3328, 0.5063, 0.0135], ["C", 0.5004, 0.8383, 0.014], ["C", 0.4987, 0.3373, 0.0151], ["C", 0.6705, 0.6714, 0.0132], ["C", 0.8335, 0.0019, 0.0163], ["C", 0.6656, 0.1739, 0.0143], ["C", 0.8338, 0.5027, 0.0122], ["C", 0.001, 0.8373, 0.0123], ["C", 0.0001, 0.3341, 0.016], ["Si", 0.1654, 0.6659, 0.0553], ["Si", 0.3333, 0.0009, 0.0549], ["Si", 0.1671, 0.1667, 0.0555], ["Si", 0.3331, 0.5013, 0.0558], ["Si", 0.4998, 0.8342, 0.0558], ["Si", 0.4997, 0.3335, 0.0562], ["Si", 0.6682, 0.6675, 0.0555], ["Si", 0.8336, 0.9998, 0.057], ["Si", 0.6657, 0.1681, 0.0562], ["Si", 0.8335, 0.5008, 0.055], ["Si", 0.9999, 0.8337, 0.0549], ["Si", 0.0004, 0.3341, 0.0569], ["C", 0.1667, 0.5, 0.0697], ["C", 0.3333, 0.8333, 0.0697], ["C", 0.1667, 1.0, 0.0697], ["C", 0.3333, 0.3333, 0.0697], ["C", 0.5, 0.6667, 0.0697], ["C", 0.5, 0.1667, 0.0697], ["C", 0.6667, 0.5, 0.0697], ["C", 0.8333, 0.8333, 0.0697], ["C", 0.6667, 1.0, 0.0697], ["C", 0.8333, 0.3333, 0.0697], ["C", 0.0, 0.6667, 0.0697], ["C", 0.0, 0.1667, 0.0697], ["Si", 0.1667, 0.5, 0.1117], ["Si", 0.3333, 0.8333, 0.1117], ["Si", 0.1667, 1.0, 0.1117], ["Si", 0.3333, 0.3333, 0.1117], ["Si", 0.5, 0.6667, 0.1117], ["Si", 0.5, 0.1667, 0.1117], ["Si", 0.6667, 0.5, 0.1117], ["Si", 0.8333, 0.8333, 0.1117], ["Si", 0.6667, 1.0, 0.1117], ["Si", 0.8333, 0.3333, 0.1117], ["Si", 0.0, 0.6667, 0.1117], ["Si", 0.0, 0.1667, 0.1117], ["C", 0.1667, 0.6667, 0.1257], ["C", 0.3333, 0.0, 0.1257], ["C", 0.1667, 0.1667, 0.1257], ["C", 0.3333, 0.5, 0.1257], ["C", 0.5, 0.8333, 0.1257], ["C", 0.5, 0.3333, 0.1257], ["C", 0.6667, 0.6667, 0.1257], ["C", 0.8333, 0.0, 0.1257], ["C", 0.6667, 0.1667, 0.1257], ["C", 0.8333, 0.5, 0.1257], ["C", 0.0, 0.8333, 0.1257], ["C", 0.0, 0.3333, 0.1257], ["Si", 0.1667, 0.6667, 0.1676], ["Si", 0.3333, 0.0, 0.1676], ["Si", 0.1667, 0.1667, 0.1676], ["Si", 0.3333, 0.5, 0.1676], ["Si", 0.5, 0.8333, 0.1676], ["Si", 0.5, 0.3333, 0.1676], ["Si", 0.6667, 0.6667, 0.1676], ["Si", 0.8333, 0.0, 0.1676], ["Si", 0.6667, 0.1667, 0.1676], ["Si", 0.8333, 0.5, 0.1676], ["Si", 0.0, 0.8333, 0.1676], ["Si", 0.0, 0.3333, 0.1676], ["C", 1.0, 0.5, 0.1814], ["C", 0.1667, 0.8333, 0.1814], ["C", 0.0, 0.0, 0.1814], ["C", 0.1667, 0.3333, 0.1814], ["C", 0.3333, 0.6667, 0.1814], ["C", 0.3333, 0.1667, 0.1814], ["C", 0.5, 0.5, 0.1814], ["C", 0.6667, 0.8333, 0.1814], ["C", 0.5, 1.0, 0.1814], ["C", 0.6667, 0.3333, 0.1814], ["C", 0.8333, 0.6667, 0.1814], ["C", 0.8333, 0.1667, 0.1814], ["Si", 1.0, 0.5, 0.2234], ["Si", 0.1667, 0.8333, 0.2234], ["Si", 0.0, 0.0, 0.2234], ["Si", 0.1667, 0.3333, 0.2234], ["Si", 0.3333, 0.6667, 0.2234], ["Si", 0.3333, 0.1667, 0.2234], ["Si", 0.5, 0.5, 0.2234], ["Si", 0.6667, 0.8333, 0.2234], ["Si", 0.5, 1.0, 0.2234], ["Si", 0.6667, 0.3333, 0.2234], ["Si", 0.8333, 0.6667, 0.2234], ["Si", 0.8333, 0.1667, 0.2234], ["C", 0.1667, 0.6667, 0.2374], ["C", 0.3333, 0.0, 0.2374], ["C", 0.1667, 0.1667, 0.2374], ["C", 0.3333, 0.5, 0.2374], ["C", 0.5, 0.8333, 0.2374], ["C", 0.5, 0.3333, 0.2374], ["C", 0.6667, 0.6667, 0.2374], ["C", 0.8333, 0.0, 0.2374], ["C", 0.6667, 0.1667, 0.2374], ["C", 0.8333, 0.5, 0.2374], ["C", 0.0, 0.8333, 0.2374], ["C", 0.0, 0.3333, 0.2374], ["H", 0.1667, 0.6667, 0.2611], ["H", 0.3333, 0.0, 0.2611], ["H", 0.1667, 0.1667, 0.2611], ["H", 0.3333, 0.5, 0.2611], ["H", 0.5, 0.8333, 0.2611], ["H", 0.5, 0.3333, 0.2611], ["H", 0.6667, 0.6667, 0.2611], ["H", 0.8333, 0.0, 0.2611], ["H", 0.6667, 0.1667, 0.2611], ["H", 0.8333, 0.5, 0.2611], ["H", 0.0, 0.8333, 0.2611], ["H", 0.0, 0.3333, 0.2611], ["O", 0.067, 0.8527, 0.9022], ["Ta", 0.0707, 0.5358, 0.8842], ["Si", 0.8405, 0.3619, 0.6572], ["O", 0.3656, 0.9001, 0.9203], ["Ta", 0.3492, 0.9242, 0.7654], ["O", 0.4523, 0.5049, 0.8595], ["O", 0.6396, 0.3543, 0.963], ["O", 0.3768, 0.8515, 0.6914], ["O", 0.867, 0.2504, 0.7956], ["O", 0.8343, 0.8602, 0.9155], ["O", 0.8576, 0.5255, 0.9001], ["O", 0.0091, 0.6875, 0.6905], ["O", 0.1546, 0.822, 0.7538], ["O", 0.0969, 0.6861, 0.859], ["O", 0.0013, 0.0131, 0.6445], ["Ta", 0.3499, 0.5694, 0.8322], ["O", 0.6621, 0.0392, 0.693], ["N", 0.0902, 0.3064, 0.7547], ["Si", 0.4995, 0.3629, 0.9496], ["O", 0.1697, 0.9386, 0.8445], ["O", 0.1891, 0.1313, 0.6879], ["N", 0.6368, 0.9564, 0.9124], ["O", 0.2544, 0.4174, 0.8063], ["Si", 0.9893, 0.3002, 0.9521], ["Si", 0.7527, 0.2743, 0.8164], ["O", 0.7125, 0.1961, 0.848], ["N", 0.4879, 0.1562, 0.6911], ["O", 0.4433, 0.3599, 0.6895], ["Si", 0.5084, 0.014, 0.6807], ["Si", 0.9992, 0.6802, 0.6552], ["O", 0.3636, 0.3475, 0.7622], ["O", 0.8194, 0.4475, 0.8257], ["Si", 0.2515, 0.406, 0.7689], ["O", 0.6212, 0.7066, 0.75], ["O", 0.982, 0.4459, 0.9626], ["Ta", 0.8817, 0.7039, 0.9189], ["O", 0.9756, 0.0108, 0.9639], ["Si", 0.8028, 0.0493, 0.7084], ["O", 0.4255, 0.0344, 0.8587], ["Ta", 0.2832, 0.8356, 0.8435], ["O", 0.3361, 0.6996, 0.9633], ["Si", 0.0908, 0.9591, 0.8738], ["O", 0.838, 0.2174, 0.6437], ["O", 0.7807, 0.6869, 0.8309], ["O", 0.1553, 0.631, 0.92], ["Si", 0.4898, 0.7051, 0.7679], ["O", 0.45, 0.6483, 0.6882], ["Ta", 0.631, 0.3877, 0.7009], ["O", 0.342, 0.938, 0.805], ["Si", 0.3579, 0.1929, 0.6784], ["O", 0.2133, 0.1322, 0.8786], ["O", 0.5135, 0.5157, 0.6436], ["Si", 0.7732, 0.7748, 0.8589], ["O", 0.1448, 0.2962, 0.6463], ["O", 0.1657, 0.5697, 0.697], ["O", 0.4954, 0.4975, 0.9657], ["O", 0.652, 0.7921, 0.6472], ["Si", 0.5503, 0.8186, 0.8879], ["O", 0.203, 0.5018, 0.8645], ["O", 0.9349, 0.6627, 0.7898], ["O", 0.6262, 0.3783, 0.7406], ["Ta", 0.7208, 0.3153, 0.8826], ["Si", 0.2597, 0.7653, 0.9416], ["O", 0.9203, 0.3472, 0.8819], ["Si", 0.9264, 0.2303, 0.7646], ["O", 0.8792, 0.7416, 0.7396], ["O", 0.6875, 0.3491, 0.6436], ["O", 0.504, 0.683, 0.8034], ["O", 0.3431, 0.1701, 0.6426], ["Si", 0.0037, 0.544, 0.7057], ["O", 0.3731, 0.2217, 0.8135], ["Ta", 0.4995, 0.2997, 0.7775], ["O", 0.3334, 0.5736, 0.7571], ["Si", 0.3213, 0.6831, 0.681], ["O", 0.1453, 0.8182, 0.642], ["N", 0.8502, 0.6728, 0.9585], ["O", 0.2669, 0.6832, 0.8184], ["O", 0.6832, 0.8649, 0.9659], ["O", 0.7106, 0.6409, 0.8855], ["Si", 0.7921, 0.5708, 0.8101], ["O", 0.8385, 0.1683, 0.9684], ["O", 0.6551, 0.8252, 0.8603], ["O", 0.9518, 0.1487, 0.6901], ["Si", 0.5287, 0.5427, 0.8921], ["O", 0.9812, 0.5554, 0.7409], ["Si", 0.9838, 0.6962, 0.7558], ["O", 0.3092, 0.6691, 0.6448], ["O", 0.4951, 0.6638, 0.9057], ["O", 0.4781, 0.8513, 0.7601], ["O", 0.6158, 0.2233, 0.7951], ["O", 0.5088, 0.0031, 0.6444], ["Ta", 0.3787, 0.1766, 0.853], ["O", 0.3597, 0.2104, 0.9618], ["O", 0.856, 0.6788, 0.6418], ["O", 0.8087, 0.1167, 0.742], ["Si", 0.5356, 0.0265, 0.9272], ["O", 0.5604, 0.3315, 0.8635], ["N", 0.6115, 0.1927, 0.9119], ["Ta", 0.8174, 0.9961, 0.937], ["O", 0.5287, 0.0265, 0.9635], ["O", 0.9546, 0.2007, 0.9228], ["Si", 0.0715, 0.1494, 0.6679], ["O", 0.4126, 0.1104, 0.7545], ["O", 0.9301, 0.918, 0.8626], ["Si", 0.5781, 0.6422, 0.6692], ["O", 0.7853, 0.8909, 0.7106], ["N", 0.9865, 0.5169, 0.6431], ["O", 0.409, 0.7895, 0.8674], ["N", 0.8371, 0.3981, 0.6936], ["O", 0.1454, 0.3328, 0.965], ["N", 0.6778, 0.6072, 0.6953], ["Si", 0.7379, 0.732, 0.7239], ["O", 0.1709, 0.8195, 0.9625], ["O", 0.5034, 0.4124, 0.9148], ["O", 0.6386, 0.4859, 0.793]]}, "structure_after_r2scan": {"lattice_angstrom": [[9.228, 5.328, 0.0], [-9.228, 5.328, 0.0], [0.0, 0.0, 45.078]], "sites_fractional": [["Si", 0.0009, 0.5023, 0.6053], ["Si", 0.1654, 0.8335, 0.606], ["Si", 0.999, 0.9999, 0.6081], ["Si", 0.162, 0.3249, 0.6098], ["Si", 0.328, 0.6651, 0.609], ["Si", 0.3339, 0.1659, 0.6072], ["Si", 0.5007, 0.5006, 0.6078], ["Si", 0.6631, 0.8241, 0.6109], ["Si", 0.5008, 0.9981, 0.6087], ["Si", 0.6662, 0.3351, 0.6068], ["Si", 0.8347, 0.6671, 0.6058], ["Si", 0.8317, 0.1719, 0.6079], ["C", 0.1675, 0.668, 0.5927], ["C", 0.3346, 0.9991, 0.5944], ["C", 0.1662, 0.1646, 0.5939], ["C", 0.3295, 0.4969, 0.5961], ["C", 0.4993, 0.8298, 0.5956], ["C", 0.4996, 0.334, 0.5941], ["C", 0.667, 0.6657, 0.5936], ["C", 0.8287, 0.9989, 0.5967], ["C", 0.6639, 0.1661, 0.5938], ["C", 0.8318, 0.4995, 0.5921], ["C", 0.9996, 0.8359, 0.5929], ["C", 0.0016, 0.3332, 0.5939], ["Si", 0.1671, 0.6668, 0.5515], ["Si", 0.3336, 0.9996, 0.5522], ["Si", 0.1664, 0.1664, 0.5522], ["Si", 0.3319, 0.4989, 0.553], ["Si", 0.5001, 0.8324, 0.5529], ["Si", 0.5003, 0.3337, 0.552], ["Si", 0.6667, 0.6667, 0.552], ["Si", 0.8316, 0.9993, 0.5531], ["Si", 0.666, 0.1663, 0.5521], ["Si", 0.8325, 0.4997, 0.5512], ["Si", 0.0, 0.8343, 0.5516], ["Si", 0.0008, 0.3332, 0.5521], ["C", 0.1667, 0.5, 0.5382], ["C", 0.3333, 0.8333, 0.5382], ["C", 0.1667, 1.0, 0.5382], ["C", 0.3333, 0.3333, 0.5382], ["C", 0.5, 0.6667, 0.5382], ["C", 0.5, 0.1667, 0.5382], ["C", 0.6667, 0.5, 0.5382], ["C", 0.8333, 0.8333, 0.5382], ["C", 0.6667, 1.0, 0.5382], ["C", 0.8333, 0.3333, 0.5382], ["C", 0.0, 0.6667, 0.5382], ["C", 0.0, 0.1667, 0.5382], ["Si", 0.1667, 0.5, 0.4962], ["Si", 0.3333, 0.8333, 0.4962], ["Si", 0.1667, 1.0, 0.4962], ["Si", 0.3333, 0.3333, 0.4962], ["Si", 0.5, 0.6667, 0.4962], ["Si", 0.5, 0.1667, 0.4962], ["Si", 0.6667, 0.5, 0.4962], ["Si", 0.8333, 0.8333, 0.4962], ["Si", 0.6667, 1.0, 0.4962], ["Si", 0.8333, 0.3333, 0.4962], ["Si", 0.0, 0.6667, 0.4962], ["Si", 0.0, 0.1667, 0.4962], ["C", 0.1667, 0.6667, 0.4822], ["C", 0.3333, 0.0, 0.4822], ["C", 0.1667, 0.1667, 0.4822], ["C", 0.3333, 0.5, 0.4822], ["C", 0.5, 0.8333, 0.4822], ["C", 0.5, 0.3333, 0.4822], ["C", 0.6667, 0.6667, 0.4822], ["C", 0.8333, 0.0, 0.4822], ["C", 0.6667, 0.1667, 0.4822], ["C", 0.8333, 0.5, 0.4822], ["C", 0.0, 0.8333, 0.4822], ["C", 0.0, 0.3333, 0.4822], ["Si", 0.1667, 0.6667, 0.4403], ["Si", 0.3333, 0.0, 0.4403], ["Si", 0.1667, 0.1667, 0.4403], ["Si", 0.3333, 0.5, 0.4403], ["Si", 0.5, 0.8333, 0.4403], ["Si", 0.5, 0.3333, 0.4403], ["Si", 0.6667, 0.6667, 0.4403], ["Si", 0.8333, 0.0, 0.4403], ["Si", 0.6667, 0.1667, 0.4403], ["Si", 0.8333, 0.5, 0.4403], ["Si", 0.0, 0.8333, 0.4403], ["Si", 0.0, 0.3333, 0.4403], ["C", 1.0, 0.5, 0.4265], ["C", 0.1667, 0.8333, 0.4265], ["C", 0.0, 0.0, 0.4265], ["C", 0.1667, 0.3333, 0.4265], ["C", 0.3333, 0.6667, 0.4265], ["C", 0.3333, 0.1667, 0.4265], ["C", 0.5, 0.5, 0.4265], ["C", 0.6667, 0.8333, 0.4265], ["C", 0.5, 1.0, 0.4265], ["C", 0.6667, 0.3333, 0.4265], ["C", 0.8333, 0.6667, 0.4265], ["C", 0.8333, 0.1667, 0.4265], ["Si", 1.0, 0.5, 0.3845], ["Si", 0.1667, 0.8333, 0.3845], ["Si", 0.0, 0.0, 0.3845], ["Si", 0.1667, 0.3333, 0.3845], ["Si", 0.3333, 0.6667, 0.3845], ["Si", 0.3333, 0.1667, 0.3845], ["Si", 0.5, 0.5, 0.3845], ["Si", 0.6667, 0.8333, 0.3845], ["Si", 0.5, 1.0, 0.3845], ["Si", 0.6667, 0.3333, 0.3845], ["Si", 0.8333, 0.6667, 0.3845], ["Si", 0.8333, 0.1667, 0.3845], ["C", 0.1667, 0.6667, 0.3705], ["C", 0.3333, 0.0, 0.3705], ["C", 0.1667, 0.1667, 0.3705], ["C", 0.3333, 0.5, 0.3705], ["C", 0.5, 0.8333, 0.3705], ["C", 0.5, 0.3333, 0.3705], ["C", 0.6667, 0.6667, 0.3705], ["C", 0.8333, 0.0, 0.3705], ["C", 0.6667, 0.1667, 0.3705], ["C", 0.8333, 0.5, 0.3705], ["C", 0.0, 0.8333, 0.3705], ["C", 0.0, 0.3333, 0.3705], ["H", 0.1667, 0.6667, 0.3468], ["H", 0.3333, 0.0, 0.3468], ["H", 0.1667, 0.1667, 0.3468], ["H", 0.3333, 0.5, 0.3468], ["H", 0.5, 0.8333, 0.3468], ["H", 0.5, 0.3333, 0.3468], ["H", 0.6667, 0.6667, 0.3468], ["H", 0.8333, 0.0, 0.3468], ["H", 0.6667, 0.1667, 0.3468], ["H", 0.8333, 0.5, 0.3468], ["H", 0.0, 0.8333, 0.3468], ["H", 0.0, 0.3333, 0.3468], ["Si", 0.9958, 0.4885, 0.9992], ["Si", 0.1671, 0.8292, 0.9987], ["Si", 0.9992, 0.0012, 0.9999], ["Si", 0.1671, 0.333, 0.0015], ["Si", 0.3355, 0.6708, 1.0], ["Si", 0.3368, 0.171, 0.999], ["Si", 0.5009, 0.5019, 0.0016], ["Si", 0.6711, 0.8363, 0.0011], ["Si", 0.5065, 0.0029, 0.9993], ["Si", 0.6638, 0.3361, 0.9999], ["Si", 0.8374, 0.6665, 0.9968], ["Si", 0.8313, 0.1629, 0.0049], ["C", 0.1635, 0.6615, 0.013], ["C", 0.335, 0.0001, 0.0116], ["C", 0.1691, 0.1666, 0.0134], ["C", 0.3339, 0.5029, 0.0136], ["C", 0.5024, 0.8351, 0.014], ["C", 0.4994, 0.3342, 0.0153], ["C", 0.6705, 0.6677, 0.0131], ["C", 0.8346, 0.9988, 0.0163], ["C", 0.6663, 0.17, 0.0144], ["C", 0.8346, 0.4994, 0.0125], ["C", 0.0026, 0.8338, 0.0122], ["C", 0.0004, 0.3307, 0.0161], ["Si", 0.1653, 0.6651, 0.0553], ["Si", 0.3335, 0.0001, 0.0549], ["Si", 0.1672, 0.1663, 0.0556], ["Si", 0.3333, 0.5007, 0.0558], ["Si", 0.5004, 0.8337, 0.0557], ["Si", 0.4997, 0.3331, 0.0563], ["Si", 0.6681, 0.6669, 0.0554], ["Si", 0.8337, 0.9993, 0.0569], ["Si", 0.6658, 0.1674, 0.0562], ["Si", 0.8337, 0.5001, 0.0551], ["Si", 0.0003, 0.833, 0.0549], ["Si", 0.0003, 0.3334, 0.0569], ["C", 0.1667, 0.5, 0.0697], ["C", 0.3333, 0.8333, 0.0697], ["C", 0.1667, 1.0, 0.0697], ["C", 0.3333, 0.3333, 0.0697], ["C", 0.5, 0.6667, 0.0697], ["C", 0.5, 0.1667, 0.0697], ["C", 0.6667, 0.5, 0.0697], ["C", 0.8333, 0.8333, 0.0697], ["C", 0.6667, 1.0, 0.0697], ["C", 0.8333, 0.3333, 0.0697], ["C", 0.0, 0.6667, 0.0697], ["C", 0.0, 0.1667, 0.0697], ["Si", 0.1667, 0.5, 0.1117], ["Si", 0.3333, 0.8333, 0.1117], ["Si", 0.1667, 1.0, 0.1117], ["Si", 0.3333, 0.3333, 0.1117], ["Si", 0.5, 0.6667, 0.1117], ["Si", 0.5, 0.1667, 0.1117], ["Si", 0.6667, 0.5, 0.1117], ["Si", 0.8333, 0.8333, 0.1117], ["Si", 0.6667, 1.0, 0.1117], ["Si", 0.8333, 0.3333, 0.1117], ["Si", 0.0, 0.6667, 0.1117], ["Si", 0.0, 0.1667, 0.1117], ["C", 0.1667, 0.6667, 0.1257], ["C", 0.3333, 0.0, 0.1257], ["C", 0.1667, 0.1667, 0.1257], ["C", 0.3333, 0.5, 0.1257], ["C", 0.5, 0.8333, 0.1257], ["C", 0.5, 0.3333, 0.1257], ["C", 0.6667, 0.6667, 0.1257], ["C", 0.8333, 0.0, 0.1257], ["C", 0.6667, 0.1667, 0.1257], ["C", 0.8333, 0.5, 0.1257], ["C", 0.0, 0.8333, 0.1257], ["C", 0.0, 0.3333, 0.1257], ["Si", 0.1667, 0.6667, 0.1676], ["Si", 0.3333, 0.0, 0.1676], ["Si", 0.1667, 0.1667, 0.1676], ["Si", 0.3333, 0.5, 0.1676], ["Si", 0.5, 0.8333, 0.1676], ["Si", 0.5, 0.3333, 0.1676], ["Si", 0.6667, 0.6667, 0.1676], ["Si", 0.8333, 0.0, 0.1676], ["Si", 0.6667, 0.1667, 0.1676], ["Si", 0.8333, 0.5, 0.1676], ["Si", 0.0, 0.8333, 0.1676], ["Si", 0.0, 0.3333, 0.1676], ["C", 1.0, 0.5, 0.1814], ["C", 0.1667, 0.8333, 0.1814], ["C", 0.0, 0.0, 0.1814], ["C", 0.1667, 0.3333, 0.1814], ["C", 0.3333, 0.6667, 0.1814], ["C", 0.3333, 0.1667, 0.1814], ["C", 0.5, 0.5, 0.1814], ["C", 0.6667, 0.8333, 0.1814], ["C", 0.5, 1.0, 0.1814], ["C", 0.6667, 0.3333, 0.1814], ["C", 0.8333, 0.6667, 0.1814], ["C", 0.8333, 0.1667, 0.1814], ["Si", 1.0, 0.5, 0.2234], ["Si", 0.1667, 0.8333, 0.2234], ["Si", 0.0, 0.0, 0.2234], ["Si", 0.1667, 0.3333, 0.2234], ["Si", 0.3333, 0.6667, 0.2234], ["Si", 0.3333, 0.1667, 0.2234], ["Si", 0.5, 0.5, 0.2234], ["Si", 0.6667, 0.8333, 0.2234], ["Si", 0.5, 1.0, 0.2234], ["Si", 0.6667, 0.3333, 0.2234], ["Si", 0.8333, 0.6667, 0.2234], ["Si", 0.8333, 0.1667, 0.2234], ["C", 0.1667, 0.6667, 0.2374], ["C", 0.3333, 0.0, 0.2374], ["C", 0.1667, 0.1667, 0.2374], ["C", 0.3333, 0.5, 0.2374], ["C", 0.5, 0.8333, 0.2374], ["C", 0.5, 0.3333, 0.2374], ["C", 0.6667, 0.6667, 0.2374], ["C", 0.8333, 0.0, 0.2374], ["C", 0.6667, 0.1667, 0.2374], ["C", 0.8333, 0.5, 0.2374], ["C", 0.0, 0.8333, 0.2374], ["C", 0.0, 0.3333, 0.2374], ["H", 0.1667, 0.6667, 0.2611], ["H", 0.3333, 0.0, 0.2611], ["H", 0.1667, 0.1667, 0.2611], ["H", 0.3333, 0.5, 0.2611], ["H", 0.5, 0.8333, 0.2611], ["H", 0.5, 0.3333, 0.2611], ["H", 0.6667, 0.6667, 0.2611], ["H", 0.8333, 0.0, 0.2611], ["H", 0.6667, 0.1667, 0.2611], ["H", 0.8333, 0.5, 0.2611], ["H", 0.0, 0.8333, 0.2611], ["H", 0.0, 0.3333, 0.2611], ["O", 0.0799, 0.8336, 0.9023], ["Ta", 0.0932, 0.5173, 0.8843], ["Si", 0.8412, 0.3565, 0.6568], ["O", 0.3718, 0.8885, 0.9201], ["Ta", 0.3575, 0.8941, 0.7637], ["O", 0.4695, 0.4885, 0.8596], ["O", 0.6397, 0.3443, 0.9637], ["O", 0.3767, 0.8434, 0.6921], ["O", 0.8827, 0.2254, 0.7977], ["O", 0.8511, 0.8536, 0.9154], ["O", 0.8582, 0.505, 0.9026], ["O", 0.0118, 0.678, 0.6905], ["O", 0.1602, 0.8065, 0.7543], ["O", 0.1098, 0.6601, 0.8587], ["O", 0.0007, 0.0075, 0.6444], ["Ta", 0.3598, 0.5382, 0.8314], ["O", 0.6591, 0.0306, 0.6938], ["N", 0.0955, 0.2713, 0.7554], ["Si", 0.5003, 0.3521, 0.9503], ["O", 0.1845, 0.9132, 0.8447], ["O", 0.1867, 0.1265, 0.688], ["N", 0.6425, 0.9411, 0.9125], ["O", 0.2639, 0.3818, 0.8065], ["Si", 0.9887, 0.2942, 0.9525], ["Si", 0.7685, 0.256, 0.8169], ["O", 0.7262, 0.1831, 0.849], ["N", 0.4837, 0.1473, 0.6906], ["O", 0.4428, 0.3527, 0.6901], ["Si", 0.5066, 0.0061, 0.6807], ["Si", 0.0, 0.6749, 0.6552], ["O", 0.3636, 0.3008, 0.7622], ["O", 0.8359, 0.4313, 0.8235], ["Si", 0.2585, 0.3666, 0.7691], ["O", 0.6345, 0.6816, 0.7511], ["O", 0.9801, 0.4392, 0.963], ["Ta", 0.8921, 0.6892, 0.9196], ["O", 0.9831, 0.0081, 0.9643], ["Si", 0.7997, 0.0384, 0.7087], ["O", 0.4418, 0.0114, 0.8571], ["Ta", 0.2972, 0.8117, 0.8427], ["O", 0.3397, 0.6928, 0.9638], ["Si", 0.1038, 0.936, 0.8736], ["O", 0.837, 0.2119, 0.6436], ["O", 0.7797, 0.6539, 0.8326], ["O", 0.1615, 0.6186, 0.9206], ["Si", 0.4961, 0.6711, 0.7675], ["O", 0.4528, 0.6425, 0.6883], ["Ta", 0.6312, 0.3796, 0.6999], ["O", 0.3541, 0.9052, 0.8035], ["Si", 0.3551, 0.1867, 0.6785], ["O", 0.2241, 0.1089, 0.878], ["O", 0.5138, 0.5099, 0.6437], ["Si", 0.7821, 0.7528, 0.8593], ["O", 0.1412, 0.2909, 0.6463], ["O", 0.1691, 0.5614, 0.6973], ["O", 0.4959, 0.4881, 0.9655], ["O", 0.6526, 0.7877, 0.6472], ["Si", 0.5613, 0.8023, 0.8883], ["O", 0.2215, 0.4757, 0.8656], ["O", 0.9309, 0.6526, 0.7885], ["O", 0.6322, 0.3653, 0.7395], ["Ta", 0.7316, 0.3029, 0.8836], ["Si", 0.2636, 0.7562, 0.9417], ["O", 0.9331, 0.3389, 0.8809], ["Si", 0.9334, 0.206, 0.7655], ["O", 0.8938, 0.7389, 0.7372], ["O", 0.6873, 0.3449, 0.6439], ["O", 0.5128, 0.6559, 0.8032], ["O", 0.3421, 0.1695, 0.6427], ["Si", 0.0045, 0.5325, 0.7051], ["O", 0.3877, 0.1896, 0.8131], ["Ta", 0.5123, 0.2694, 0.7767], ["O", 0.3446, 0.5332, 0.7571], ["Si", 0.3231, 0.6758, 0.6809], ["O", 0.1453, 0.8142, 0.6422], ["N", 0.8489, 0.6626, 0.9588], ["O", 0.2745, 0.6498, 0.819], ["O", 0.6917, 0.8587, 0.9655], ["O", 0.7209, 0.6261, 0.8872], ["Si", 0.7954, 0.5481, 0.8094], ["O", 0.8397, 0.1611, 0.9683], ["O", 0.6695, 0.8102, 0.8611], ["O", 0.947, 0.1371, 0.69], ["Si", 0.5389, 0.5268, 0.8927], ["O", 0.9834, 0.5427, 0.7406], ["Si", 0.9882, 0.6851, 0.755], ["O", 0.3099, 0.6641, 0.645], ["O", 0.5053, 0.6474, 0.9061], ["O", 0.477, 0.8108, 0.7587], ["O", 0.6344, 0.2018, 0.7945], ["O", 0.5087, 0.9958, 0.6446], ["Ta", 0.3923, 0.1523, 0.853], ["O", 0.3592, 0.2019, 0.9624], ["O", 0.8574, 0.675, 0.6421], ["O", 0.8091, 0.1048, 0.7425], ["Si", 0.5422, 0.012, 0.9273], ["O", 0.5718, 0.3124, 0.8634], ["N", 0.6201, 0.1794, 0.9125], ["Ta", 0.8288, 0.9868, 0.9367], ["O", 0.5312, 0.0156, 0.9636], ["O", 0.9586, 0.1952, 0.9231], ["Si", 0.0694, 0.1435, 0.6676], ["O", 0.4366, 0.0832, 0.7535], ["O", 0.9433, 0.8899, 0.8613], ["Si", 0.5803, 0.6377, 0.6688], ["O", 0.7789, 0.8789, 0.7114], ["N", 0.9863, 0.5123, 0.6431], ["O", 0.4188, 0.7679, 0.8679], ["N", 0.8382, 0.3884, 0.6932], ["O", 0.1451, 0.3282, 0.9653], ["N", 0.68, 0.5993, 0.6945], ["Si", 0.7457, 0.7218, 0.7233], ["O", 0.1733, 0.8109, 0.9622], ["O", 0.5065, 0.3946, 0.9151], ["O", 0.6398, 0.4567, 0.7934]]}, "definitions": "The barrier for holes is the channel's valence edge less the insulator's, and that for electrons is the insulator's conduction edge less the channel's. By our own rule, the glass's valence edge passes over one filled level for every 20 anions, which in oxides usually puts it 0.2 to 0.7 eV under the highest, and with nitrogen can put it further. Its conduction edge passes over up to as many empty levels that are spread over fewer than ten atoms.", "run_times": ["r²SCAN and HSE06 on the channel's crystal (8 atoms): 8 s on 16 vCPUs (Intel Xeon).", "melt, quench and vibrations of the glass with PET-MAD, 6 runs (110 atoms): 2,217 to 2,674 s each on 4 vCPUs (AMD EPYC).", "r²SCAN relaxation of the glass in the DFT code, 6 runs (110 atoms): 264 to 508 s each on 16 vCPUs (AMD EPYC, Intel Xeon).", "levels of the glass in the DFT code, once with HSE06 and twice with dielectric-dependent PBE0, 6 runs (110 atoms): 208 to 388 s each on 16 vCPUs (AMD EPYC, Intel Xeon).", "melt and quench of the insulator on the channel with PET-MAD, 10 runs (283 atoms): 765 to 2,012 s each on 16 vCPUs (AMD EPYC, Intel Xeon).", "r²SCAN relaxation of the stack in the DFT code, 10 runs (379 atoms): 174 to 486 s each on 16 vCPUs (AMD EPYC, Intel Xeon)."]}